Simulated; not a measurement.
{"formula": "NaYGeCl6", "space_group": "P-31c", "property": "effective masses", "method": {"name": "r²SCAN+rVV10 without spin–orbit coupling or phonons, as the bare bands' conductivity masses, averaged over each edge's carriers at 300 K", "program": "The DFT code and BoltzTraP2 26.3.1"}, "notes": ["A carrier's mass is the harmonic mean over directions.", "The distance to the next band is the least at one k-point, among the states within 0.1 eV of the edge.", "Values are capped at 50 mₑ. A heavier mass is only rough, and the interpolation's noise can make it far too light.", "Coordinates of k are in the reciprocal axes of the conventional cell.", "The remaining notes are on the crystal's structure and ground state.", "The gap of a halide in r²SCAN+rVV10 is typically 25 to 35% too narrow, by our tests."], "caution": "Some of these results are doubtful; see the notes after them.", "structure": {"cell": {"a": 6.764, "c": 11.989}, "sites": [["Na", "2b", 0, 0, 0], ["Y", "2c", "1/3", "2/3", 0.25], ["Ge", "2d", "2/3", "1/3", 0.25], ["Cl", "12i", 0.0025, 0.3502, 0.1274]], "relaxed_in": "r²SCAN+rVV10", "starting_structure": "a calculated one from the Alexandria database"}, "values": {"electron_mass_mₑ": 5.1, "electron_masses_by_direction_mₑ": {"in the ab plane": 4.5, "along c": 6.9}, "electron_density_of_states_mass_mₑ": 15, "effective_density_of_conduction_states_at_300_K_per_cm3": 1.5e+21, "conduction_bottom_at": "near k = (0, 0, 0.33)", "distance_to_the_next_conduction_band_eV": 0.0, "hole_mass_mₑ": 11, "hole_masses_by_direction_mₑ": {"in the ab plane": 7.6, "along c": "over 50"}, "hole_density_of_states_mass_mₑ": 19, "effective_density_of_valence_states_at_300_K_per_cm3": 2e+21, "valence_top_at": "near k = (0.33, −0.17, 0.18)", "distance_to_the_next_valence_band_eV": 0.0}, "ground_state": {"method": "r²SCAN+rVV10", "program": "dft", "energy_above_hull_meV_per_atom": 25, "magnetic_order": "none"}, "notes_on_the_results": {"notes": ["Holes, whose edge lies at a point near k = (0.33, −0.17, 0.18): 7.56 mₑ in the ab plane and 52 along c, with a harmonic mean of 10.6. Their density-of-states mass, with all bands and valleys, is 18.8 mₑ. At the edge's own wavevector, the next band lies 0.03 eV lower. Among the states within 0.1 eV of the edge, that vertical distance falls to zero."], "on_the_method": {"known_error": "We have no test on bands as narrow as its electrons' and holes', whose masses depend strongly on the functional, and whose real carriers often hop as small polarons."}}, "run_times": {"this_property": ["r²SCAN+rVV10 single point with band energies, 5 runs (18 atoms, 32 k-points): from 8 s (bands at 24 k-points) to 40 s (bands at 320 k-points) on 16 vCPUs (Intel Xeon), summing to 2.0 min.", "r²SCAN+rVV10 single point with band energies (18 atoms, 32 k-points, bands at 1 k-point): 12 s on 4 vCPUs (Intel Xeon).", "BoltzTraP2, band interpolation and Boltzmann transport (18 atoms, 14 bands, 188 irreducible k-points): 7 s on 4 vCPUs (Intel Xeon).", "Together these used 34 vCPU-minutes."]}}